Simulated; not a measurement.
{"formula": "Ag2Al2SeS3", "space_group": "C2", "property": "shifts of the vibrations at Γ with pressure", "method": {"name": "harmonic modes at Γ, from force constants by perturbation theory in r²SCAN, in cells with 2% less and more volume, with the shape and atoms relaxed", "program": "The DFT code, with our own scripts for the modes and their slopes", "known_error": "In our tests on 14 insulators without moments, half of 62 measured slopes, all under 10 cm⁻¹ per GPa, were met within 0.4, and nine in ten within 1.1."}, "notes": ["A Grüneisen parameter is −d ln ν/d ln V, and a slope is that times the frequency over the bulk modulus, both at zero pressure and 0 K.", "Under 50 cm⁻¹ neither a Grüneisen parameter nor a slope counts as a value, since a small error in the forces can change them much.", "In our tests, two codes' Grüneisen parameters differed by up to 0.15 for lines above 170 cm⁻¹, and mostly by up to 0.4 for those from 90 to 150, and none under 90 was compared. For a line near 90 cm⁻¹ that pressure softens fast, they were −5.9 and −4.4.", "Polar modes are taken at their transverse frequencies.", "The cell's angles change too, so the axes' changes needn't add up to the volume's.", "The remaining notes are on the crystal's structure and ground state.", "r²SCAN puts Cu's and Ag's filled d levels too high, so such a compound's gap is typically 0.6 to 1.1 eV too narrow, and can close."], "values": {"highest_mode_slope_cm-1_per_GPa": 9.1, "highest_mode_gruneisen_parameter": 1.38, "least_gruneisen_parameter_of_modes_from_50_cm-1": 0.48, "modes": [{"frequency_cm-1": 30, "symmetry": "B", "allowed_in": "Raman and infrared", "gruneisen_parameter": null, "slope_cm-1_per_GPa": null, "kinetic_energy_and_motion": "Ag 80%"}, {"frequency_cm-1": 40, "symmetry": "A", "allowed_in": "Raman and infrared", "gruneisen_parameter": null, "slope_cm-1_per_GPa": null, "kinetic_energy_and_motion": "Ag 80%"}, {"frequency_cm-1": 55, "symmetry": "A", "allowed_in": "Raman and infrared", "gruneisen_parameter": 1.3, "slope_cm-1_per_GPa": 1.1, "kinetic_energy_and_motion": "Ag 94%"}, {"frequency_cm-1": 71, "symmetry": "B", "allowed_in": "Raman and infrared", "gruneisen_parameter": 1.0, "slope_cm-1_per_GPa": 1.1, "kinetic_energy_and_motion": "Ag 46%, Al 21%, Se 17%"}, {"frequency_cm-1": 107, "symmetry": "A", "allowed_in": "Raman and infrared", "gruneisen_parameter": 1.9, "slope_cm-1_per_GPa": 3.0, "kinetic_energy_and_motion": "Ag 52%, S 20%, Al 17%"}, {"frequency_cm-1": 107, "symmetry": "B", "allowed_in": "Raman and infrared", "gruneisen_parameter": 1.8, "slope_cm-1_per_GPa": 2.9, "kinetic_energy_and_motion": "Ag 44%, Se 20%, Al 20%"}, {"frequency_cm-1": 156, "symmetry": "B", "allowed_in": "Raman and infrared", "gruneisen_parameter": 1.5, "slope_cm-1_per_GPa": 3.4, "kinetic_energy_and_motion": "Se 71%, Ag 16%"}, {"frequency_cm-1": 175, "symmetry": "A", "allowed_in": "Raman and infrared", "gruneisen_parameter": 0.48, "slope_cm-1_per_GPa": 1.3, "kinetic_energy_and_motion": "Se 47%, Al 26%, S 20%"}, {"frequency_cm-1": 202, "symmetry": "B", "allowed_in": "Raman and infrared", "gruneisen_parameter": 0.92, "slope_cm-1_per_GPa": 2.8, "kinetic_energy_and_motion": "S 51%, Al 26%"}, {"frequency_cm-1": 213, "symmetry": "A", "allowed_in": "Raman and infrared", "gruneisen_parameter": 1.86, "slope_cm-1_per_GPa": 6.0, "kinetic_energy_and_motion": "S 85%"}, {"frequency_cm-1": 222, "symmetry": "B", "allowed_in": "Raman and infrared", "gruneisen_parameter": 1.38, "slope_cm-1_per_GPa": 4.6, "kinetic_energy_and_motion": "S 83%"}, {"frequency_cm-1": 232, "symmetry": "A", "allowed_in": "Raman and infrared", "gruneisen_parameter": 0.67, "slope_cm-1_per_GPa": 2.3, "kinetic_energy_and_motion": "S 63%, Al 26%"}, {"frequency_cm-1": 232, "symmetry": "B", "allowed_in": "Raman and infrared", "gruneisen_parameter": 1.5, "slope_cm-1_per_GPa": 5.2, "kinetic_energy_and_motion": "S 97%"}, {"frequency_cm-1": 273, "symmetry": "A", "allowed_in": "Raman and infrared", "gruneisen_parameter": 1.23, "slope_cm-1_per_GPa": 5.0, "kinetic_energy_and_motion": "S 82%"}, {"frequency_cm-1": 310, "symmetry": "B", "allowed_in": "Raman and infrared", "gruneisen_parameter": 1.03, "slope_cm-1_per_GPa": 4.8, "kinetic_energy_and_motion": "Al 38%, S 32%, Se 31%; stretches Al–Se"}, {"frequency_cm-1": 383, "symmetry": "A", "allowed_in": "Raman and infrared", "gruneisen_parameter": 1.17, "slope_cm-1_per_GPa": 6.7, "kinetic_energy_and_motion": "Al 79%, S 16%; stretches Al–Se"}, {"frequency_cm-1": 401, "symmetry": "B", "allowed_in": "Raman and infrared", "gruneisen_parameter": 1.32, "slope_cm-1_per_GPa": 8.0, "kinetic_energy_and_motion": "S 63%, Al 34%; stretches Al–S"}, {"frequency_cm-1": 417, "symmetry": "A", "allowed_in": "Raman and infrared", "gruneisen_parameter": 1.18, "slope_cm-1_per_GPa": 7.4, "kinetic_energy_and_motion": "Al 72%, S 27%; stretches Al–S"}, {"frequency_cm-1": 422, "symmetry": "B", "allowed_in": "Raman and infrared", "gruneisen_parameter": 1.17, "slope_cm-1_per_GPa": 7.4, "kinetic_energy_and_motion": "Al 70%, S 30%; stretches Al–S"}, {"frequency_cm-1": 435, "symmetry": "A", "allowed_in": "Raman and infrared", "gruneisen_parameter": 1.42, "slope_cm-1_per_GPa": 9.2, "kinetic_energy_and_motion": "S 51%, Al 49%; stretches Al–S"}, {"frequency_cm-1": 437, "symmetry": "B", "allowed_in": "Raman and infrared", "gruneisen_parameter": 1.38, "slope_cm-1_per_GPa": 9.1, "kinetic_energy_and_motion": "S 53%, Al 47%; stretches Al–S"}], "bulk_modulus_GPa": 67, "percent_change_of_axes_for_1_percent_of_volume": {"a": 0.36, "b": 0.33, "c": 0.26}}, "structure": {"cell": {"a": 11.923, "b": 5.751, "c": 5.847, "beta": 118.53}, "sites": [["Ag", "4c", 0.1339, 0, 0.871], ["Al", "4c", 0.127, 0.5177, 0.3822], ["Se", "2a", 0, 0.2957, 0], ["S", "2b", 0, 0.7198, 0.5], ["S", "4c", 0.2508, 0.267, 0.7026]], "relaxed_in": "r²SCAN", "starting_structure": "a calculated one from the Open Quantum Materials Database"}, "ground_state": {"method": "r²SCAN", "program": "dft", "energy_above_hull_meV_per_atom": 3, "magnetic_order": "none"}, "notes_on_the_results": {"notes": ["A separate calculation of its harmonic spectrum, by frozen waves, found no imaginary mode at its own wavevectors."]}, "run_times": {"this_property": ["r²SCAN relaxation in a fixed cell, 7 runs (8 atoms, 245 k-points): from 14 s (2 steps) to 31 s (5 steps) on 16 vCPUs (AMD EPYC), summing to 2.5 min.", "r²SCAN DFPT Γ-point phonons with their ground state, 3 runs (8 atoms, 96 k-points): 24 to 27 s each on 16 vCPUs (AMD EPYC), summing to 75 s.", "Together these used 61 vCPU-minutes."]}}